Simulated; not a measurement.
{"formula": "Ce4Co2Sn5", "space_group": "C2/m", "property": "relaxed structure and formation energy", "method": {"name": "r²SCAN", "program": "dft", "known_error": "On magnetic metals in our tests, it missed measured formation enthalpies by 0.08 eV per atom and volumes by 2% on average."}, "notes": ["A learned potential took the relaxation's first steps, and DFT finished it. No distortion of lower symmetry was looked for, except any that an order of spins or orbitals brings, so the crystal may be unstable against one.", "The values with spin–orbit coupling rest on a further run, with no atom moved and the spins started along c. All the others leave it out.", "The hull is built from a list of measured and predicted phases of these elements, in the same method. Most of those were relaxed by a learned potential and then loosely by DFT, which in a few left the potential's cell as it was.", "In our tests the cohesive energies of 22 transition metals missed by 0.4 eV per atom on average, and a compound carries its elements' errors in proportion.", "The states at the Fermi level are averaged over about 0.1 eV.", "A label such as Ce1 counts that element's sites, in the structure's order.", "The formation energy is relative to fcc Ce, ferromagnetic fcc Co (lower in r²SCAN than its usual form) and grey Sn.", "Our list of phases has no other structure of this formula, so none was compared.", "r²SCAN can give a metal moments that are too large, or that the real one lacks, and can choose the wrong order.", "The moment on Ce is the spin alone, without the orbital moment, which opposes the spin and is usually larger."], "caution": "Some of these results are doubtful; see the notes after them.", "values": {"formation_energy_eV_per_atom": -0.587, "energy_above_hull_meV_per_atom": 41, "cohesive_energy_eV_per_atom": 4.37, "band_gap_eV": 0.0, "states_at_fermi_level_per_eV_per_atom": 0.55, "unenhanced_sommerfeld_coefficient_mJ_per_K2_per_mol_of_atoms": 1.3, "density_g_per_cm3": 7.5, "volume_Å3_per_atom": 25.6, "magnetic_order": "antiferromagnetic", "kind_of_order_is_decided_in_this_method": false, "net_moment_μB_per_formula_unit": 0.0, "formation_energy_with_spin_orbit_eV_per_atom": -0.586, "band_gap_with_spin_orbit_eV": 0.0, "states_at_fermi_level_with_spin_orbit_per_eV_per_atom": 0.56, "dimensions_of_bonding": 3, "is_polar": false, "nearest_neighbours_Å": {"Co–Sn": 2.61, "Ce–Co": 3.14, "Ce–Sn": 3.23}, "neighbours": {"Ce1": "8 Sn at 3.23 to 3.74 Å, 2 Co at 3.23 Å and 4 Ce (1 at 3.81, 2 at 4.02 and 1 at 4.03 Å) [1 more Co at 3.74 Å]", "Ce2": "2 Co at 3.14 Å, 7 Sn at 3.24 to 3.57 Å and 3 Ce (1 at 3.81 and 2 at 4.02 Å)", "Co": "5 Sn at 2.61 to 2.75 Å and 4 Ce (2 at 3.14 and 2 at 3.23 Å)", "Sn1": "2 Co at 2.61 Å (180° apart), 4 Sn at 3.25 Å and 6 Ce (4 at 3.38 and 2 at 3.74 Å)", "Sn2": "3 Co (2 at 2.71 and 1 at 2.75 Å), 5 Ce at 3.23 to 3.57 Å and 4 Sn (2 at 3.25 and 2 at 3.39 Å)", "Sn3": "1 Co at 2.63 Å, 1 Sn at 2.99 Å and 7 Ce (2 at 3.25, 2 at 3.38 and 3 at 3.39 Å)"}, "lowest_mixture_of_other_formulas": [{"formula": "Ce2Sn3", "space_group": "P-1", "share_of_atoms": 0.455, "formation_energy_eV_per_atom": -0.746, "structure_is_from": "the Materials Project"}, {"formula": "CeSn", "space_group": "Pnma", "share_of_atoms": 0.364, "formation_energy_eV_per_atom": -0.793, "structure_is_by_analogy": true}, {"formula": "Co", "share_of_atoms": 0.182}], "energy_above_that_mixture_meV_per_atom": 41}, "structure": {"cell": {"a": 14.241, "b": 4.553, "c": 11.079, "beta": 128.37}, "sites": [["Ce", "4i", 0.0666, 0, 0.7221], ["Ce", "4i", 0.3319, 0, 0.7178], ["Co", "4i", 0.231, 0, 0.1474], ["Sn", "2a", 0, 0, 0], ["Sn", "4i", 0.3482, 0, 0.0225], ["Sn", "4i", 0.3754, 0, 0.4499]], "relaxed_in": "r²SCAN", "before_relaxation": {"source": "a calculated one from the Materials Project", "space_group": "C2/m", "cell": {"a": 14.286, "b": 4.602, "c": 11.065, "beta": 128.64}, "sites": [["Ce", "4i", 0.0666, 0, 0.7249], ["Ce", "4i", 0.3327, 0, 0.7185], ["Co", "4i", 0.2312, 0, 0.1494], ["Sn", "2a", 0, 0, 0], ["Sn", "4i", 0.349, 0, 0.0239], ["Sn", "4i", 0.3762, 0, 0.4507]]}}, "notes_on_the_results": {"notes": ["The relaxed crystal is itself among the listed phases, one from the Materials Project, and the Materials Project or the COD lists a sample in its space group.", "r²SCAN leaves the 4f electron of trivalent Ce at the Fermi level, which can make an insulator a metal. A partly filled 4f shell has several states in r²SCAN, and a calculation can end in one that is up to 0.1 eV per atom above the lowest. r²SCAN puts the magnetic metals Cr, Fe and Co too low in energy beside many of their compounds, so one that has been made can seem unstable, most of all where that element is among its competing phases. In our tests, the formation energies of CoSb, Co₂P, Zr₂Co, HfCo₂, FeGe, FeSi and Cr₃Si lay about 0.1 to 0.2 eV per atom above measured ones, but those of Pt's alloys with Cr or Fe (CrPt₃, FePt, FePt₃ and Fe₃Pt) lay about as far below. r²SCAN puts grey tin, the reference for Sn, about 0.1 eV per atom too far below white tin, the metal (against the real difference in Mehl et al., arXiv:2010.07168). So a metal's formation energy can be about 0.1 eV too high for each Sn atom, as our fit to measured intermetallics also finds, with a wide scatter. That changes its energy above the hull only where elemental Sn is a competing phase.", "The magnetic order is undecided, since the lowest states are too close to rank with confidence.", "In its magnetic order, a distortion strains the crystal by up to 0.3% and shifts atoms by up to 0.01 Å, which is averaged out in the structure that is given."]}, "run_times": {"relaxation_and_ground_state": ["r²SCAN single point, 2 runs (11 atoms): 2.1 min (180 k-points, light settings) and 8.4 min (40 k-points, spin-polarised) on 4 vCPUs (AMD EPYC).", "r²SCAN single point, 52 runs (spin-polarised): from 69 s (11 atoms, 180 k-points, light settings) to 50 min (22 atoms, 96 k-points, light settings) on 16 vCPUs (AMD EPYC), summing to 10 h.", "r²SCAN single point, 6 runs (22 atoms, spin-polarised): from 20 min to 67 min (both of those: 192 k-points) on 32 vCPUs, summing to 3.8 h.", "r²SCAN relaxation, with its SCF unconverged, 7 runs (spin-polarised): from 2.1 min (11 atoms, 180 k-points) to 13 min (22 atoms, 192 k-points) on 16 vCPUs (AMD EPYC), summing to 39 min.", "r²SCAN relaxation, 2 runs (11 atoms, spin-polarised): 18 min (160 k-points, 4 steps) and 27 min (180 k-points, 9 steps) on 16 vCPUs (AMD EPYC).", "r²SCAN relaxation, 5 runs (spin-polarised): from 17 min (11 atoms, 384 k-points, 3 steps) to 1.9 h (22 atoms, 192 k-points, 6 steps) on 32 vCPUs (AMD EPYC), summing to 4.0 h.", "r²SCAN single point, with its SCF unconverged, 15 runs (spin-polarised): from 3.8 min (11 atoms, 180 k-points, light settings) to 51 min (22 atoms, 96 k-points, light settings) on 16 vCPUs, summing to 2.7 h.", "r²SCAN single point with band energies, with its SCF unconverged, 2 runs (22 atoms, 192 k-points, bands at 247 k-points, spin-polarised): 15 to 25 min each on 16 vCPUs (AMD EPYC).", "r²SCAN single point with band energies (22 atoms, 192 k-points, bands at 247 k-points, spin-polarised): 32 min on 32 vCPUs (AMD EPYC).", "r²SCAN single point with density of states, with its SCF unconverged (22 atoms, 36 k-points, 288-point k-mesh for the density of states, spin-polarised): 25 min on 16 vCPUs (AMD EPYC).", "r²SCAN single point with density of states (22 atoms, 36 k-points, 288-point k-mesh for the density of states, spin-polarised): 24 min on 32 vCPUs (AMD EPYC).", "r²SCAN+SOC single point with density of states, with its SCF unconverged (22 atoms, 36 k-points, 288-point k-mesh for the density of states): 54 min on 16 vCPUs (AMD EPYC).", "r²SCAN+SOC single point with density of states (22 atoms, 36 k-points, 288-point k-mesh for the density of states): 2.4 h on 32 vCPUs (AMD EPYC).", "Together these used 620 vCPU-hours."]}}